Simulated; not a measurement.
{"formula": "Zn2BeO3", "space_group": "Imm2", "property": "point defect", "of": {"defect": "Al on Zn's site"}, "method": {"name": "HSE06 supercell at one k-point, with the atoms held where r²SCAN left them after a search in PBEsol, and corrected for its size", "program": "VASP 6.6.1, with our DFT code for the band gap and the permittivities, and pydefect 0.10.1 for the correction", "known_error": "Twenty donors' levels were 0.13 eV from measured ones on average, but the eight deeper than 0.1 eV were 0.3 off and the worst 1.2."}, "notes": ["Charges from +1 to −1 were calculated, in a supercell of 96 atoms whose images lie 10.6 Å apart. There, at one mean-value k-point, away from Γ, VASP relaxed ten defect structures with PBEsol, and then, with r²SCAN, the best at each charge that the defect held. A relaxation stops, often at its first step in the second functional, once it is predicted to gain under 4 meV more in the first or 8 meV in the second, and that gain is counted. One that runs out of steps may have up to 50 meV left. The size correction (after Kumagai and Oba) uses a static permittivity of 8.0 to 10.5 by axis.", "Only the nearest neighbours are listed, so longer bonds may be left out.", "The remaining notes are on the crystal's structure and ground state.", "The gap of an oxide of Zn, Cd, In or tetravalent Sn in r²SCAN is often half the real one."], "caution": "Some of these results are doubtful; see the notes after them.", "structure": {"cell": {"a": 2.985, "b": 9.104, "c": 4.371}, "sites": [["Zn", "4d", 0, 0.3382, 0], ["Be", "2a", 0, 0, 0.0028], ["O", "2b", 0, 0.5, 0.298], ["O", "4d", 0, 0.1483, 0.2114]], "relaxed_in": "r²SCAN", "starting_structure": "a calculated one from the Alexandria database"}, "values": {"host_band_gap_eV": 3.57, "stable_charges": [1, 0], "transition_levels": [{"charges": "+1/0", "above_valence_band_eV": 3.52, "below_conduction_band_eV": 0.06, "kind": "shallow donor"}]}, "ground_state": {"method": "r²SCAN", "program": "our DFT code", "energy_above_hull_meV_per_atom": 64, "magnetic_order": "none"}, "notes_on_the_results": {"notes": ["VASP then ran HSE06 on two of the defect's structures and on the perfect cell, with the atoms held. Those are the states that were stable in r²SCAN or might become so, and the hybrid hasn't tested any other charge. The valence-band top is the perfect cell's highest level, moved by r²SCAN's step from its k-point to the true top, and the gap of 3.6 eV is HSE06's by our DFT code.", "As the Fermi level rises through the gap, the defect's charge goes from +1 to 0. (+1/0) is shallow: no deeper state of its electron was found, and a hydrogen-like model with a calculated band mass of 0.32 free-electron masses binds it by roughly 0.055 eV. No negative state was found to be stable in the gap.", "Counting from the valence-band top, the study from r²SCAN's energies, in the same gap, has (+1/0) shallow, about 0.055 eV from the conduction-band bottom by a hydrogen-like model.", "At a charge of +1, it has 4 O at 1.78 Å, where Zn had 4 O at 1.96 Å.", "In HSE06 some of the charge is in a band at a charge of 0, so that state is left out.", "At a charge of −1 the extra electrons spread widely from each of the search's usual starting structures that settled in PBEsol, whose conduction band lies too low. So four distorted starting structures were relaxed again at a k-point where that band lies 1.07 eV higher. None gave a settled structure with those electrons localised in the gap. A DX centre isn't ruled out.", "These further numbers aren't settled. A state at a charge of 0 isn't counted, since some of the charge is in a band. If it is counted, then by HSE06's own states, at +1 and 0, (+1/0) lies 0.27 eV inside the conduction band. The energy of so spread an electron depends on the cell. At its one k-point, the perfect crystal's lowest empty level lies 0.66 eV above the conduction-band bottom, and the electron gains up to 0.14 eV by exchange with itself.", "A shallow level's depth isn't the hybrid's own, since the model takes its mass and permittivity from the study in r²SCAN. HSE06 often makes so wide a gap too narrow, by a few tenths of an eV or, in the widest, by over 2 eV, so levels may lie further from one edge or both than is given, and one just inside the true gap may be missed."]}, "run_times": {"this_property": ["Our DFT code, r²SCAN single point (6 atoms, 144 k-points): 5 s on 4 vCPUs (Intel Xeon 6975P-C).", "Our DFT code, HSE06 single point (6 atoms, 144 k-points): 10 s on 16 vCPUs (AMD EPYC).", "Our DFT code, r²SCAN single point with band energies (6 atoms, 384 k-points, bands at 4 k-points): 4 s on 4 vCPUs (AMD EPYC).", "Our DFT code, r²SCAN DFPT Γ-point phonons, permittivity and Born charges with their ground state (6 atoms, 243 k-points, further k-points of its own for the field's response): 36 s on 4 vCPUs (Intel Xeon 6975P-C).", "pydefect, finite-size charge corrections, 10 runs: 2 to 3 s each on 4 vCPUs (AMD EPYC), summing to 26 s.", "Its runs, timed or not, include those on the perfect crystal, and the semilocal search for the defect's structures."]}}